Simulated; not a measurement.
{"formula": "Rb2TcH9", "space_group": "P-62m", "property": "band gap under pressure", "method": {"name": "r²SCAN, from cells of slightly less and more volume with the shape and atoms relaxed, at 0 K", "program": "dft", "known_error": "In our tests of r²SCAN on nine mostly stiff crystals without moments, the gap's dE/d ln V was on average 1.0 eV from the measured one and its dE/dP 7 meV per GPa, though a soft crystal's error per GPa can be many times that."}, "notes": ["The remaining notes are on the crystal's structure and ground state.", "The gap in r²SCAN is typically 20 to 30% too narrow, by our tests."], "caution": "Some of these results are doubtful; see the notes after them.", "values": {"gap_slope_with_pressure_meV_per_GPa": null, "gap_slope_with_log_volume_eV": null, "least_direct_gap_slope_with_log_volume_eV": 0.95, "hydrostatic_bulk_modulus_GPa": 17.1}, "structure": {"cell": {"a": 9.925, "c": 5.768}, "sites": [["Rb", "3f", 0.4097, 0, 0], ["Rb", "3g", 0.7382, 0, 0.5], ["Tc", "1a", 0, 0, 0], ["Tc", "2d", "1/3", "2/3", 0.5], ["H", "3f", 0.8333, 0, 0], ["H", "6i", 0.1208, 0, 0.2034], ["H", "6k", 0.1513, 0.5215, 0.5], ["H", "12l", 0.2307, 0.6932, 0.2907]], "relaxed_in": "r²SCAN", "starting_structure": "a guess, made by putting other elements into another crystal's structure, and relaxing or resizing it with learned potentials"}, "ground_state": {"method": "r²SCAN", "program": "dft", "energy_above_hull_meV_per_atom": 0, "band_gap_eV": 5.31, "magnetic_order": "none"}, "notes_on_the_results": {"notes": ["With 2% less and more volume (steps of 0.02 in ln V), and the shape and atoms relaxed, the pressure changes by +0.36 and −0.32 GPa, which is a bulk modulus of 17.1 GPa. Each 1% of volume changes a by 0.30% and c by 0.40%.", "The r²SCAN gap changes by −23 meV when squeezed and by +14 meV when stretched. Those make no single slope, as the bottom of the conduction bands moves to another k-point when squeezed. The squeezed side alone gives a dE/d ln V of 1.15 eV and the stretched side 0.69, and neither counts as a result.", "The least direct gap changes by −20 meV when squeezed and by +18 meV when stretched, so its dE/d ln V is 0.95 eV and its dE/dP is −55.8 meV per GPa.", "A slope of under 1 eV in the volume is within the method's error, so even its sign is unsure."]}, "run_times": {"this_property": ["r²SCAN relaxation in a fixed cell, 5 runs (36 atoms, 112 k-points): from 7 s (1 step) to 40 s (3 steps) on 16 vCPUs, summing to 2.1 min.", "r²SCAN single point with band energies, 3 runs (36 atoms, 36 k-points): from 11 s (bands at 31 k-points) to 19 s (bands at 30 k-points) on 16 vCPUs (Intel Xeon), summing to 49 s.", "Together these used 47 vCPU-minutes."]}}